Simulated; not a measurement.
{"formula": "Li2O2", "space_group": "C2/m", "property": "infrared spectrum", "method": {"name": "r²SCAN, from the harmonic vibrations at Γ and the Born charges", "program": "dft", "known_error": "In our tests of r²SCAN on 200 measured infrared and Raman lines of 41 crystals, half of the frequencies were within 1.6% and nine in ten within 7%, soft ones worst, but no intensity was compared with a measurement."}, "notes": ["Only a few kinds of bond are examined in naming a mode's motion, so it may also stretch others.", "The lines are at their harmonic, transverse frequencies. Stability away from Γ wasn't calculated. Intensities are areas, averaged over directions and for a mole of the formula as it's written. A relative one has the largest as 100, and is null where symmetry forbids the line. Brackets give the direction of the field that is absorbed. Only the main shares of the kinetic energy are given.", "The remaining notes are on the crystal's structure and ground state.", "The gap in r²SCAN is typically 20 to 30% too narrow, by our tests."], "caution": "Some of these results are doubtful; see the notes after them.", "values": {"infrared_active_lines": 3, "strongest_line_cm-1": 474, "its_intensity_km_per_mol": 454, "total_intensity_km_per_mol": 1218, "highest_polar_longitudinal_frequency_cm-1": 707, "lines": [{"frequency_cm-1": 215, "symmetry": "Bg", "relative_intensity": null, "raman_active": true, "kinetic_energy": "O 78%, Li 22%", "motion": "turns O₂ groups"}, {"frequency_cm-1": 302, "symmetry": "Bu (⊥ b)", "relative_intensity": 94, "raman_active": false, "kinetic_energy": "Li 70%, O 30%"}, {"frequency_cm-1": 381, "symmetry": "Ag", "relative_intensity": null, "raman_active": true, "kinetic_energy": "O 76%, Li 24%", "motion": "turns O₂ groups"}, {"frequency_cm-1": 447, "symmetry": "Ag", "relative_intensity": null, "raman_active": true, "kinetic_energy": "Li 76%, O 24%"}, {"frequency_cm-1": 474, "symmetry": "Bu (⊥ b)", "relative_intensity": 100, "raman_active": false, "kinetic_energy": "Li 70%, O 30%"}, {"frequency_cm-1": 478, "symmetry": "Ag", "relative_intensity": null, "raman_active": true, "kinetic_energy": "Li 99%"}, {"frequency_cm-1": 492, "symmetry": "Au (∥ b)", "relative_intensity": 74, "raman_active": false, "kinetic_energy": "Li 70%, O 30%"}, {"frequency_cm-1": 551, "symmetry": "Bg", "relative_intensity": null, "raman_active": true, "kinetic_energy": "Li 78%, O 22%"}, {"frequency_cm-1": 879, "symmetry": "Ag", "relative_intensity": null, "raman_active": true, "kinetic_energy": "O 99%", "motion": "stretches O–O"}]}, "structure": {"cell": {"a": 5.631, "b": 3.473, "c": 3.885, "beta": 112.48}, "sites": [["Li", "4i", 0.2167, 0, 0.2509], ["O", "4i", 0.1133, 0, 0.6837]], "relaxed_in": "r²SCAN", "starting_structure": "a calculated one from the Alexandria database"}, "ground_state": {"method": "r²SCAN", "program": "dft", "energy_above_hull_meV_per_atom": 22, "magnetic_order": "none"}, "notes_on_the_results": {"notes": ["By symmetry, the optical modes are 4Ag + 2Bg, seen in Raman spectra alone; and Au + 2Bu, seen in infrared spectra alone.", "The second strongest line, at 302 cm⁻¹, is 94% as strong as the strongest, so a small error could make them change places.", "The Born charges, as means over directions and each element's atoms, are 1.00 for Li and −1.00 for O.", "The remaining notes are on the crystal's structure and ground state.", "The crystal lies 22 meV per atom above another structure of this formula, one from the Materials Project in space group P6_3/mmc."]}, "run_times": {"this_property": ["r²SCAN DFPT Γ-point phonons, permittivity and Born charges with their ground state (4 atoms, 245 k-points, further k-points of its own for the field's response): 15 s on 4 vCPUs (AMD EPYC)."]}}